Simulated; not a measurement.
{"formula": "Tl2Cu2PaS4", "space_group": "C2/m", "property": "band gap", "method": {"name": "HSE06, without phonons or spin–orbit coupling", "program": "dft", "known_error": "We have no test on such magnets, and in our tests on four magnetic dioxides of actinides HSE06 missed the measured gap by 0.3 eV on average."}, "notes": ["Spin–orbit coupling, which is left out, may narrow this gap.", "In our tests on 202 insulators with thallium, it took 0.15 eV off the gap in the median, and up to 1.0.", "HSE06 with spin–orbit coupling isn't set up here for magnets.", "The remaining notes are on the crystal's structure and ground state.", "Few compounds of Pa have been made, so a missing competing phase is likelier than usual.", "A partly filled 5f shell has several states in r²SCAN, and a calculation can end in one that is up to 0.1 eV per atom above the lowest, with another gap and another ranking of the magnetic orders.", "r²SCAN puts the filled 5f levels of protactinium too high and the empty ones too low, which can close a gap, and then makes its magnetic order unreliable.", "r²SCAN can give a metal moments that are too large, or that the real one lacks, and can choose the wrong order."], "caution": "Some of these results are doubtful; see the notes after them.", "structure": {"cell": {"a": 14.324, "b": 3.868, "c": 7.807, "beta": 108.84}, "sites": [["Tl", "4i", 0.139, 0, 0.5708], ["Cu", "4i", 0.3181, 0, 0.0157], ["Pa", "2a", 0, 0, 0], ["S", "4i", 0.1981, 0, 0.1665], ["S", "4i", 0.4735, 0, 0.2302]], "relaxed_in": "r²SCAN", "starting_structure": "a calculated one from the Alexandria database"}, "values": {"band_gap_eV": 1.19, "gap_type": "direct", "valence_top_at": "Γ", "conduction_bottom_at": "Γ", "least_direct_gap_eV": 1.19, "band_gap_with_spin_orbit_eV": null, "sizes_of_the_largest_moments_within_atomic_spheres_μB": {"Pa": 0.89}}, "ground_state": {"method": "r²SCAN", "program": "dft", "energy_above_hull_meV_per_atom": 0, "band_gap_eV": 0.0, "band_gap_with_spin_orbit_eV": 0.0, "magnetic_order": "ferromagnetic", "kind_of_order_is_decided_in_this_method": false}, "notes_on_the_results": {"notes": ["Both edges belong to the majority spin.", "HSE06's state is the lower of two that were found with the d or f orbitals filled differently, by 5 meV per atom.", "The structure was relaxed as a metal's, since r²SCAN leaves it no gap.", "The remaining notes are on the crystal's structure and ground state.", "The ground state's moments on protactinium are the spins alone, without the orbital moments that spin–orbit coupling brings. The real moments on protactinium, and their order, may be quite different, or they may vanish.", "The magnetic order is undecided, since the lowest states are too close to rank with confidence.", "Spin–orbit coupling takes the ground state's density of states at the Fermi level from 0.18 to 0.31 per eV per atom."]}, "run_times": {"this_property": ["HSE06 single point with band energies, 3 runs (9 atoms, 80 k-points, spin-polarised): from 9.7 min (bands at 10 k-points) to 40 min (bands at 7 k-points) on 16 vCPUs (Intel Xeon), summing to 81 min.", "PBEsol+U single point, 2 runs (9 atoms, 16 k-points, spin-polarised): 14 to 21 s each on 4 vCPUs (Intel Xeon).", "PBEsol+U search for the lowest filling of the orbitals (9 atoms, 16 k-points, spin-polarised, light settings): 1.9 min on 4 vCPUs (Intel Xeon).", "Together these used 22 vCPU-hours."]}}